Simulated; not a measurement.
{"formula": "MgWO4", "space_group": "P2/c", "property": "the optical frequencies, with the atoms that move in each", "method": {"name": "lattice dynamics at Γ, starting from the crystal as relaxed in BLYP", "program": "our DFT code", "run_in": "BLYP", "as_run": ["Our DFT code calculated the vibrations at Γ by perturbation theory in BLYP, for the relaxed crystal."], "in_general": "The harmonic frequencies at the zone centre of the primitive cell are calculated in the ground state's own method and magnetic order, for a metal or an insulator. They leave out the longitudinal shift, anharmonicity and the rest of the zone, so they can't show that a crystal is stable. Against 15 or more crystals' measurements, r²SCAN's and HSE06's highest frequency was typically 2 or 3% off, more if soft. Our DFT code gives the force constants, or VASP the forces on displaced atoms, from which our own scripts take them. The scripts impose the crystal's symmetry and the acoustic sum rule, and find the modes."}, "notes": ["Our DFT code calculated the vibrations at Γ by perturbation theory in BLYP, for the relaxed crystal."], "structure": {"cell": {"a": 4.762, "b": 5.814, "c": 5.014, "beta": 90.63}, "sites": [["Mg", "2e", 0, 0.1724, 0.25], ["W", "2f", 0.5, 0.6816, 0.25], ["O", "4g", 0.243, 0.1259, 0.6003], ["O", "4g", 0.2855, 0.3909, 0.0626]], "relaxed_in": "BLYP", "starting_structure": "a measured one from the Crystallography Open Database"}, "values": {"lowest_optical_vibration_at_Γ_in_cm⁻¹": 85, "highest_vibration_at_Γ_without_the_longitudinal_shift_in_cm⁻¹": 866}, "notes_on_the_results": {"notes": ["Optical vibrations at Γ in cm⁻¹, each with the element that has the largest share of its kinetic energy: 85 (88% W), 145 (81% W), 174 (57% W), 180 (70% O), 209 (68% O), 234 (88% Mg), 237 (81% O), 249 (85% Mg), 249 (77% Mg), 264 (79% Mg), 279 (81% O), 285 (88% O), 304 (81% O), 314 (67% Mg), 322 (94% O), 328 (88% O), 334 (54% Mg), 335 (99% O), 356 (78% O), 406 (97% O), 419 (100% O), 426 (96% O), 471 (96% O), 478 (98% O), 511 (99% O), 533 (89% O), 630 (97% O), 640 (96% O), 674 (97% O), 737 (88% O), 764 (91% O), 818 (99% O), 866 (96% O). In a polar crystal these are the transverse frequencies.", "Each element's frequency in cm⁻¹, if one of its atoms moved in every primitive cell, all in step, with the other atoms held, as a root mean square over sites and directions: Mg 269, W 244 and O 495. The root mean square of all the frequencies at Γ, with the three acoustic ones as zero, is 431 cm⁻¹."]}, "run_times": {"this_calculation": ["Our DFT code, BLYP DFPT Γ-point phonons with their ground state (12 atoms, 72 k-points): 29 s on 16 vCPUs (Intel Xeon)."]}}